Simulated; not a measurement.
{"formula": "RhCu5Zn2", "space_group": "Pbam", "property": "electric field gradients and quadrupole couplings", "method": {"name": "r²SCAN", "program": "dft", "known_error": "In our tests on 74 crystals, 83 quadrupole couplings of various elements lay typically 10% from the measured ones, and within 25% four times in five, though small ones can be far off."}, "notes": ["The gradients are for atoms at rest. Vzz is the tensor's principal value of largest size. A coupling is the size of eQVzz/h, for the isotope's tabulated quadrupole moment Q (Stone, IAEA, INDC(NDS)-0833, 2021). A site's number counts its element's sites in the structure's order."], "caution": "Some of these results are doubtful; see the notes after them.", "structure": {"cell": {"a": 5.2, "b": 10.349, "c": 3.631}, "sites": [["Rh", "2a", 0, 0, 0], ["Cu", "2c", 0, 0.5, 0], ["Cu", "4g", 0.0149, 0.2545, 0], ["Cu", "4h", 0.2378, 0.629, 0.5], ["Zn", "4h", 0.2393, 0.876, 0.5]], "relaxed_in": "r²SCAN", "starting_structure": "a calculated one from the Alexandria database"}, "values": {"sites": {"Rh": {"Vzz_1e21_V_per_m2": -5.22, "asymmetry": 0.44}, "Cu1": {"Vzz_1e21_V_per_m2": -3.71, "asymmetry": 0.72, "Vzz_axis": "at 77° to its shortest bond (to Cu)", "isotope": "63Cu", "quadrupole_coupling_size_MHz": 19.7, "highest_NQR_line_MHz": 10.7}, "Cu2": {"Vzz_1e21_V_per_m2": -2.6, "asymmetry": 0.24, "Vzz_axis": "at 26° to its shortest bond (to Cu)", "isotope": "63Cu", "quadrupole_coupling_size_MHz": 13.8, "highest_NQR_line_MHz": 6.98}, "Cu3": {"Vzz_1e21_V_per_m2": 2.97, "asymmetry": 0.79, "Vzz_axis": "at 90° to its shortest bond (to Cu)", "isotope": "63Cu", "quadrupole_coupling_size_MHz": 15.8, "highest_NQR_line_MHz": 8.69}, "Zn": {"Vzz_1e21_V_per_m2": 2.28, "asymmetry": 0.07, "isotope": "67Zn", "quadrupole_coupling_size_MHz": 6.72, "highest_NQR_line_MHz": 2.01}}}, "ground_state": {"method": "r²SCAN", "program": "dft", "energy_above_hull_meV_per_atom": 44, "magnetic_order": "none"}, "notes_on_the_results": {"notes": ["By Löwdin's projections, Cu1's d orbitals hold 9.79 electrons, and dxy + dx²−y² − (dxz + dyz)/2 − dz² is +0.02, with z along the axis of Vzz; Cu2's d orbitals hold 9.80 electrons, and dxy + dx²−y² − (dxz + dyz)/2 − dz² is +0.01, with z along the axis of Vzz; Cu3's d orbitals hold 9.80 electrons, and dxy + dx²−y² − (dxz + dyz)/2 − dz² is −0.01, with z along the axis of Vzz. These counts move charge from anions to cations, so they compare only between sites with like neighbours, and to about 0.03 electron. A positive imbalance makes Vzz more positive, but uneven p orbitals, which aren't counted, often outweigh it.", "At Rh and Zn, a coarser mesh of k-points may change the gradient by up to a quarter, or by 0.04 × 10²¹ V/m² where it is small."]}, "run_times": {"this_property": ["r²SCAN single point with electric field gradients, 2 runs (16 atoms): 33 s (448 k-points) and 42 s (936 k-points) on 16 vCPUs (Intel Xeon).", "r²SCAN single point (16 atoms, 448 k-points): 28 s on 16 vCPUs (Intel Xeon).", "Together these used 27 vCPU-minutes."]}}